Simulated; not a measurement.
{"step": "Al(MeCp)(CH3)* → Al(CH3)* + (MeCp)*", "abbreviations": {"MeCp": "methylcyclopentadienyl, C6H7"}, "face": "D0₂₃-ZrAl₃(110)", "about": "Part of a network of reactions for the thermal atomic layer deposition of ZrAl3 on itself. The slab was cut from the crystal at rev-vdW-DF2's lattice (a = 4.007, c = 17.296 Å), and is 8.6 Å thick, with its lowest 57% of atoms held and Al outermost. In rev-vdW-DF2 it had the lowest surface energy of 26 endings of 5 low-index faces that aren't polar, each in its smallest cell, at chemical potentials midway between those of the film's equilibria with its two neighbouring solids. In rev-vdW-DF2's tests of this slab with Cl, CO and an adatom, a finer k-mesh than the energies' moved an energy of adsorption by up to 0.03 eV (1.9%), a wider cell (where the site was the same) by 0.01 eV (0.7%), and more held layers by 0.05 eV (3.6%), where the percentages are of those energies' mean size. The film is taken to be this form of the crystal, though it may grow in another, or be amorphous.", "method": "Plane-wave PAW DFT in our DFT code. rev-vdW-DF2 made the structures and vibrations, from starts that learned potentials proposed, and r²SCAN+rVV10, optB88-vdW and RPBE are single points on those structures. optB88-vdW is close kin to rev-vdW-DF2, so their agreement shows little, and RPBE has no dispersion, so it binds large fragments too weakly. A star marks what is adsorbed. Each fragment is alone in its cell on a clean face, where a film that grows is crowded and rough. Energies are electronic, with no zero-point energy unless they say so. The slab is Al66Zr18, with its lowest 48 atoms held, in a cell of 1.47 nm² by 25 Å, with a dipole correction. Its k-mesh is 2×2 shifted for structures and 3×3 shifted for energies, which are extrapolated from a Gaussian smearing of 0.2 eV. Each energy had a search for lower electronic states. rev-vdW-DF2's also tested for a magnet, and the other methods have spin only where it found one. Wavenumbers are with the slab held still, so by the reduced mass the stretch of a bond to one of its atoms is too low, by up to about half where that atom is much the lighter. Reactants and products are each at their lowest found, and apart, from runs that aren't among those timed here. Atoms count as bonded within 1.22 times the sum of their covalent radii plus 0.1 Å, and hollows of different stacking aren't told apart.", "search": "The learned potential PET-MAD began 32 scans, and refined the lowest, which it also tried at 24 other places. Another learned potential climbed from 32 copies of the lowest tops. DFT tried 2 of the lowest paths, and a lower one may exist. Moves between sites and conformers are taken to be faster than the step. One calculator jumped between all these structures, which is the likely cause of any warning on its trajectory's energy.", "known_errors": ["Against 15 barriers of small molecules on Ru, Rh, Ir and NiAl, derived from measurements (three are those of functionals that match molecular beams, one of them RPBE), the mean absolute error was 0.41 eV (46% of the mean size) in rev-vdW-DF2, 0.50 (55%) in r²SCAN+rVV10, 0.35 (39%) in optB88-vdW and 0.16 (18%) in RPBE. On average rev-vdW-DF2 put the 7 from the gas 0.56 eV (77%) too low, the 5 splittings on the surface 0.29 eV (31%) too low and the 3 recombinations 0.28 eV (22%) too high. In rev-vdW-DF2, 29 differences between them of over 0.2 eV (0.87 on average) were 58% off, and 86% had the right sign. So rev-vdW-DF2 missed our pass mark (0.2 eV and 25%, with differences under 50% off and 85% right in sign). RPBE met it. Trends between faces are barely tested. No measured case had a halogen, a precursor or a large ligand, or was on Mo or a silicide.", "In all 26 whole reactions that were checked against tabulated enthalpies (of metal halides, carbonyls and RuO₄), all four methods put the way from the gaseous precursor to the film too far uphill, by a mean 1.6 to 1.9 eV a molecule (47% to 57% of the mean size). Their spread doesn't show this error, and how it's shared among the steps is unknown.", "A random 162 steps were searched again on PET-MAD alone, about three times as hard and from another seed. In rev-vdW-DF2 its top was over 0.1 eV lower (about 14% of a typical barrier) in 24, and that much higher in 11. Only 10 of the lower ones were converged saddles that lead to the products, and those were at most 0.5 eV lower.", "As a test of the program alone, VASP made r²SCAN+rVV10 single points on the same structures for 1099 steps of smaller fragments without spin. Its barriers differed from our DFT code's by a mean 0.004 eV (0.6% of their mean size), and by at most 0.03."], "outcome": "On the lowest proposed path DFT found no saddle, and its start relaxed straight to the products. The top is no stationary point: DFT relaxed it with its reacting coordinates held where PET-MAD's path was highest, and with springs on any other bond within the adsorbate that was about to part.", "reaction_energy_eV": {"rev-vdW-DF2": -0.23, "r²SCAN+rVV10": -0.29, "optB88-vdW": -0.22, "RPBE": -0.41, "range": "0.19 eV, 66% of their mean size (0.07 eV without RPBE)", "signs": "agree"}, "in_rev-vdW-DF2": {"apart": {"Al(MeCp)(CH3)*": "Al to 2 Al and 1 Zr; C to 1 Al", "Al(CH3)*": "Al to 5 Al", "(MeCp)*": "C to 1 Al (×2)"}, "along_the_path": {"top": {"eV_against_the_top_on_the_structures_mesh": 0.0, "parting_Al1–C13_Å": 2.75, "bonded": "Al to 4 Al and 1 Zr; C to 1 Al (×2)"}, "after": {"eV_against_the_top_on_the_structures_mesh": -0.1, "parting_Al1–C13_Å": 3.5, "bonded": "Al to 3 Al and 1 Zr; C to 1 Al (×2)"}}, "at_the_top": {"bonds_to_the_slab_Å": {"Al1–Zr(s)": [2.7], "Al1–Al(s)": [2.91, 2.94, 2.98, 3.04], "C15–Al(s)": [2.35], "C17–Al(s)": [2.21]}, "own_bonds_Å": {"Al1–C2": 1.98, "C6–C10": 1.49, "C10–C11": 1.39, "C11–C13": 1.43, "C13–C15": 1.42, "C10–C17": 1.44, "C15–C17": 1.46}, "bader_charge_e": -0.82, "bader_charges_e": {"Al1": 0.73, "C2": -0.72, "C6": 0.02, "C10": -0.02, "C11": -0.08, "C13": -0.23, "C15": -0.31, "C17": -0.43}, "work_function_eV": {"clean": 4.21, "with_it": 3.85}, "d_band_centre_of_the_bonded_atoms_when_clean_eV": 1.24, "largest_move_of_a_slab_atom_Å": 0.14, "wavenumbers_cm-1": "47 56 68 73 101 104 113 121 146 161 166 227 240 310 341 567 601 607 616 634 656 698 745 773 793 853 915 960 986 1016 1028 1051 1177 1180 1215 1314 1352 1358 1374 1393 1401 1422 1432 1482 2900 2918 2959 2986 3008 3010 3056 3090 3108 3118", "structure_Å": "Al1 0.00 0.00 1.20; C2 0.04 0.91 2.96; H3 0.68 1.81 2.85; H4 0.44 0.31 3.79; H5 -0.96 1.26 3.24; C6 -3.40 -3.69 3.00; H7 -3.51 -4.52 3.72; H8 -3.89 -2.80 3.42; H9 -3.95 -3.99 2.09; C10 -1.96 -3.43 2.71; C11 -1.30 -2.22 2.89; H12 -1.76 -1.30 3.24; C13 0.08 -2.39 2.57; H14 0.91 -1.72 2.82; C15 0.28 -3.73 2.15; H16 1.24 -4.24 2.12; C17 -1.01 -4.40 2.21; H18 -1.08 -5.46 2.44; Zr(s) 0.00 -0.24 -1.49; Al(s) 2.57 -0.71 0.03; Al(s) 0.60 -2.69 0.07; Al(s) -2.62 0.30 -0.30; Al(s) -0.61 2.42 -0.35; Al(s) -1.53 -4.76 0.09"}}, "notes": ["Another path has a saddle in rev-vdW-DF2, at +0.44 eV from this top.", "In rev-vdW-DF2, r²SCAN+rVV10, optB88-vdW, RPBE the top lies below the reactants or the products, so the barrier is at least the rise to the higher of those."], "run_times": ["a search for a fragment's poses with the learned potential PET-MAD (102 atoms): 1,211 s on 16 vCPUs (AMD EPYC).", "a search for a step's saddles with the learned potential PET-MAD (102 atoms): 1,897 s on 16 vCPUs (AMD EPYC).", "rev-vdW-DF2 search for a saddle and its ends in our DFT code, with the learned potential PET-MAD choosing the steps, 2 runs (102 atoms): 98 to 1,017 s each on 16 vCPUs (AMD EPYC, Intel Xeon).", "rev-vdW-DF2 relaxation of a slab in our DFT code (84 atoms): 34 s on 16 vCPUs (Intel Xeon).", "rev-vdW-DF2 single point on a slab in our DFT code, with a search for lower electronic states, 3 runs (84 to 102 atoms): 63 to 315 s each on 16 vCPUs (AMD EPYC, Intel Xeon).", "r²SCAN+rVV10 single point on a slab in our DFT code, with a search for lower electronic states, 2 runs (84 to 102 atoms): 99 to 233 s each on 16 vCPUs (AMD EPYC, Intel Xeon).", "optB88-vdW single point on a slab in our DFT code, with a search for lower electronic states, 2 runs (84 to 102 atoms): 43 to 56 s each on 16 vCPUs (AMD EPYC).", "RPBE single point on a slab in our DFT code, with a search for lower electronic states, 2 runs (84 to 102 atoms): 31 to 83 s each on 16 vCPUs (AMD EPYC, Intel Xeon).", "searches for saddles and their ends with a learned potential, and not DFT (102 atoms): 37 s on one shared H100.", "rev-vdW-DF2 force constants of an adsorbate by finite differences in our DFT code, 3 runs (102 atoms): 572 to 867 s each on 16 vCPUs (AMD EPYC, Intel Xeon)."]}